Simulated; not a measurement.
{"series": "Hf on In in InGaZnO₄", "what_changes": "the dopant's concentration, and with it the shape of its ordered array", "about": "These values are gathered from the members' own records, and the series may have further members that aren't given here. A pair of members is compared in the methods that have both. The methods disagree on it if two put it in opposite orders, each by more than any stated margin, and it's otherwise too close to tell if one is within that margin. Signs are counted likewise. A percentage is null where the mean size is within the margin. Agreement between methods doesn't show that they're right.", "quantities": [{"quantity": "free electrons for each dopant, with holes negative", "methods_and_checks": ["Plane-wave PAW calculations in VASP 6.6.1 (our patched build) of ordered supercells with the undoped lattice, on r²SCAN's structures (with rVV10 in a layered host), with no spin–orbit coupling. Our own script unfolds their bands onto the host's."], "members": [{"member": "4% of the In sites (4.9×10²⁰ cm⁻³)", "note": "Another site or form lies close, and the other methods might prefer it.", "r²SCAN": 1.0, "TASK": 1.0, "LAK": 1.0}, {"member": "6.25% of the In sites (7.7×10²⁰ cm⁻³)", "note": "Another site or form lies close, and the other methods might prefer it.", "r²SCAN": 1.0, "TASK": 1.0, "LAK": 1.0}, {"member": "11.1% of the In sites (1.4×10²¹ cm⁻³)", "note": "Another site or form lies close, and the other methods might prefer it.", "HSE06": 1.0, "r²SCAN": 1.0, "TASK": 1.0, "LAK": 1.0}, {"member": "25% of the In sites (3.1×10²¹ cm⁻³)", "HSE06": 1.0, "r²SCAN": 1.0, "TASK": 1.0, "LAK": 1.0}], "agreement": {"margin": 0.15, "all methods": {"on_each_member's_sign": {"agree": 4, "disagree": 0}, "on_each_pair's_order": {"agree": 0, "disagree": 0, "too_close_to_tell": 6}}, "TASK against r²SCAN": {"on_each_member's_sign": {"agree": 4, "disagree": 0}, "on_each_pair's_order": {"agree": 0, "disagree": 0, "too_close_to_tell": 6}, "mean_difference": 0.0, "mean_absolute_difference_as_percent_of_the_mean_size": 0.0, "mean_absolute_difference_in_changes_between_members_as_percent_of_their_mean_size": null}, "LAK against r²SCAN": {"on_each_member's_sign": {"agree": 4, "disagree": 0}, "on_each_pair's_order": {"agree": 0, "disagree": 0, "too_close_to_tell": 6}, "mean_difference": 0.0, "mean_absolute_difference_as_percent_of_the_mean_size": 0.0, "mean_absolute_difference_in_changes_between_members_as_percent_of_their_mean_size": null}, "HSE06 against r²SCAN": {"on_each_member's_sign": {"agree": 2, "disagree": 0}, "on_each_pair's_order": {"agree": 0, "disagree": 0, "too_close_to_tell": 1}, "mean_difference": 0.0, "mean_absolute_difference_as_percent_of_the_mean_size": 0.0, "mean_absolute_difference_in_changes_between_members_as_percent_of_their_mean_size": null}}}, {"quantity": "the change in the gap between the host's band edges, at the undoped lattice, in eV", "methods_and_checks": ["Plane-wave PAW calculations in VASP 6.6.1 (our patched build) of ordered supercells with the undoped lattice, on r²SCAN's structures (with rVV10 in a layered host), with no spin–orbit coupling. Our own script unfolds their bands onto the host's. None of these functionals has the carriers' dynamical screening, which narrows a real doped crystal's gap, and only the hybrid has part of their exchange. The gap's narrowing by carriers missed our check: for Si in β-Ga₂O₃ and Zn in GaAs, HSE06 gave only about 12% of that inferred from measurements, and the meta-GGAs about 5%. For 11 isovalent dopants in tetrahedral hosts and In₂O₃, HSE06's change of gap, with the lattice free, always had the measured sign, and a median error of 0.02 eV, or 18% (15 to 34% in the meta-GGAs). It missed our check on the differences between one host's dopants. The array's shape matters. For 147 dopants in two shapes of cell, scaled to one concentration, r²SCAN's change of gap differed by a median of 0.012 eV (28% of it), and for one in ten by over 0.04 eV, or more than its own size. The edges are the host's own, at 0.33 of the way from Γ to Z and at Γ, and each is the mean of any states that the dopant splits, at one k-point of the cell. Its own states, a split-off one or another valley may lie further into the gap."], "members": [{"member": "4% of the In sites (4.9×10²⁰ cm⁻³)", "note": "Another site or form lies close, and the other methods might prefer it.", "r²SCAN": 0.015, "TASK": 0.001, "LAK": 0.018}, {"member": "6.25% of the In sites (7.7×10²⁰ cm⁻³)", "note": "Another site or form lies close, and the other methods might prefer it.", "r²SCAN": 0.021, "TASK": -0.005, "LAK": 0.024}, {"member": "11.1% of the In sites (1.4×10²¹ cm⁻³)", "note": "Another site or form lies close, and the other methods might prefer it.", "HSE06": -0.089, "r²SCAN": 0.036, "TASK": -0.001, "LAK": 0.042}, {"member": "25% of the In sites (3.1×10²¹ cm⁻³)", "HSE06": -0.167, "r²SCAN": 0.075, "TASK": -0.002, "LAK": 0.086}], "agreement": {"margin": 0.01, "all methods": {"on_each_member's_sign": {"agree": 0, "disagree": 2, "too_close_to_tell": 2}, "on_each_pair's_order": {"agree": 0, "disagree": 1, "too_close_to_tell": 5}}, "TASK against r²SCAN": {"on_each_member's_sign": {"agree": 0, "disagree": 0, "too_close_to_tell": 4}, "on_each_pair's_order": {"agree": 0, "disagree": 0, "too_close_to_tell": 6}, "mean_difference": -0.0385, "mean_absolute_difference_as_percent_of_the_mean_size": 104.8, "mean_absolute_difference_in_changes_between_members_as_percent_of_their_mean_size": 102.6}, "LAK against r²SCAN": {"on_each_member's_sign": {"agree": 4, "disagree": 0}, "on_each_pair's_order": {"agree": 5, "disagree": 0, "too_close_to_tell": 1}, "mean_difference": 0.00575, "mean_absolute_difference_as_percent_of_the_mean_size": 15.6, "mean_absolute_difference_in_changes_between_members_as_percent_of_their_mean_size": 13.8}, "HSE06 against r²SCAN": {"on_each_member's_sign": {"agree": 0, "disagree": 2}, "on_each_pair's_order": {"agree": 0, "disagree": 1}, "mean_difference": -0.183, "mean_absolute_difference_as_percent_of_the_mean_size": 330.6, "mean_absolute_difference_in_changes_between_members_as_percent_of_their_mean_size": 300.0}}}, {"quantity": "the change in the gap once the lattice is free, in eV", "methods_and_checks": ["Plane-wave PAW calculations in VASP 6.6.1 (our patched build) of ordered supercells with the undoped lattice, on r²SCAN's structures (with rVV10 in a layered host), with no spin–orbit coupling. Our own script unfolds their bands onto the host's. None of these functionals has the carriers' dynamical screening, which narrows a real doped crystal's gap, and only the hybrid has part of their exchange. The gap's narrowing by carriers missed our check: for Si in β-Ga₂O₃ and Zn in GaAs, HSE06 gave only about 12% of that inferred from measurements, and the meta-GGAs about 5%. For 11 isovalent dopants in tetrahedral hosts and In₂O₃, HSE06's change of gap, with the lattice free, always had the measured sign, and a median error of 0.02 eV, or 18% (15 to 34% in the meta-GGAs). It missed our check on the differences between one host's dopants. The array's shape matters. For 147 dopants in two shapes of cell, scaled to one concentration, r²SCAN's change of gap differed by a median of 0.012 eV (28% of it), and for one in ten by over 0.04 eV, or more than its own size. The edges are the host's own, at 0.33 of the way from Γ to Z and at Γ, and each is the mean of any states that the dopant splits, at one k-point of the cell. Its own states, a split-off one or another valley may lie further into the gap. To that is added the undoped host's change of gap, in r²SCAN, under the strain that would free the doped cell."], "members": [{"member": "4% of the In sites (4.9×10²⁰ cm⁻³)", "note": "Another site or form lies close, and the other methods might prefer it.", "r²SCAN": 0.008, "TASK": -0.007, "LAK": 0.01}, {"member": "6.25% of the In sites (7.7×10²⁰ cm⁻³)", "note": "Another site or form lies close, and the other methods might prefer it.", "r²SCAN": 0.009, "TASK": -0.016, "LAK": 0.013}, {"member": "11.1% of the In sites (1.4×10²¹ cm⁻³)", "note": "Another site or form lies close, and the other methods might prefer it.", "HSE06": -0.11, "r²SCAN": 0.015, "TASK": -0.022, "LAK": 0.021}, {"member": "25% of the In sites (3.1×10²¹ cm⁻³)", "HSE06": -0.212, "r²SCAN": 0.03, "TASK": -0.048, "LAK": 0.041}], "agreement": {"margin": 0.01, "all methods": {"on_each_member's_sign": {"agree": 0, "disagree": 3, "too_close_to_tell": 1}, "on_each_pair's_order": {"agree": 0, "disagree": 4, "too_close_to_tell": 2}}, "TASK against r²SCAN": {"on_each_member's_sign": {"agree": 0, "disagree": 2, "too_close_to_tell": 2}, "on_each_pair's_order": {"agree": 0, "disagree": 3, "too_close_to_tell": 3}, "mean_difference": -0.0387, "mean_absolute_difference_as_percent_of_the_mean_size": 250.0, "mean_absolute_difference_in_changes_between_members_as_percent_of_their_mean_size": 279.2}, "LAK against r²SCAN": {"on_each_member's_sign": {"agree": 2, "disagree": 0, "too_close_to_tell": 2}, "on_each_pair's_order": {"agree": 3, "disagree": 0, "too_close_to_tell": 3}, "mean_difference": 0.00575, "mean_absolute_difference_as_percent_of_the_mean_size": 37.1, "mean_absolute_difference_in_changes_between_members_as_percent_of_their_mean_size": 40.3}, "HSE06 against r²SCAN": {"on_each_member's_sign": {"agree": 0, "disagree": 2}, "on_each_pair's_order": {"agree": 0, "disagree": 1}, "mean_difference": -0.183, "mean_absolute_difference_as_percent_of_the_mean_size": 815.6, "mean_absolute_difference_in_changes_between_members_as_percent_of_their_mean_size": 780.0}}}, {"quantity": "the Fermi level's depth into the conduction band, in eV", "methods_and_checks": ["Plane-wave PAW calculations in VASP 6.6.1 (our patched build) of ordered supercells with the undoped lattice, on r²SCAN's structures (with rVV10 in a layered host), with no spin–orbit coupling. Our own script unfolds their bands onto the host's. The rise of the absorption edge, or of the Fermi level over the valence edge, missed our check: for 10 donors in oxides and GaN, HSE06's was always above the measured one, by a median of 0.24 eV, or 82%, and the meta-GGAs' by 0.23 to 0.29 eV. It had the right order in 39 of the 41 pairs of one lab's samples that differ by over 0.05 eV. Between two shapes of cell, for 120 donors and acceptors in r²SCAN, the dopant's effect on the Fermi level differed by a median of 0.006 eV (2% of its depth), and for one in ten by over 0.04 eV (9%). Its effect on the mass differed by under 4% of the mass for nine in ten."], "members": [{"member": "4% of the In sites (4.9×10²⁰ cm⁻³)", "note": "Another site or form lies close, and the other methods might prefer it.", "r²SCAN": 0.776, "TASK": 0.706, "LAK": 0.75}, {"member": "6.25% of the In sites (7.7×10²⁰ cm⁻³)", "note": "Another site or form lies close, and the other methods might prefer it.", "r²SCAN": 0.977, "TASK": 0.902, "LAK": 0.95}, {"member": "11.1% of the In sites (1.4×10²¹ cm⁻³)", "note": "Another site or form lies close, and the other methods might prefer it.", "HSE06": 1.322, "r²SCAN": 1.288, "TASK": 1.21, "LAK": 1.26}, {"member": "25% of the In sites (3.1×10²¹ cm⁻³)", "HSE06": 1.962, "r²SCAN": 1.835, "TASK": 1.774, "LAK": 1.81}], "agreement": {"margin": 0.03, "all methods": {"on_each_member's_sign": {"agree": 4, "disagree": 0}, "on_each_pair's_order": {"agree": 6, "disagree": 0}}, "TASK against r²SCAN": {"on_each_member's_sign": {"agree": 4, "disagree": 0}, "on_each_pair's_order": {"agree": 6, "disagree": 0}, "mean_difference": -0.071, "mean_absolute_difference_as_percent_of_the_mean_size": 5.8, "mean_absolute_difference_in_changes_between_members_as_percent_of_their_mean_size": 1.6}, "LAK against r²SCAN": {"on_each_member's_sign": {"agree": 4, "disagree": 0}, "on_each_pair's_order": {"agree": 6, "disagree": 0}, "mean_difference": -0.0265, "mean_absolute_difference_as_percent_of_the_mean_size": 2.2, "mean_absolute_difference_in_changes_between_members_as_percent_of_their_mean_size": 0.3}, "HSE06 against r²SCAN": {"on_each_member's_sign": {"agree": 2, "disagree": 0}, "on_each_pair's_order": {"agree": 1, "disagree": 0}, "mean_difference": 0.0805, "mean_absolute_difference_as_percent_of_the_mean_size": 5.2, "mean_absolute_difference_in_changes_between_members_as_percent_of_their_mean_size": 17.0}}}, {"quantity": "the electrons' optical mass, in free electron masses", "methods_and_checks": ["Plane-wave PAW calculations in VASP 6.6.1 (our patched build) of ordered supercells with the undoped lattice, on r²SCAN's structures (with rVV10 in a layered host), with no spin–orbit coupling. Our own script unfolds their bands onto the host's. The masses missed our check against measured plasma energies: for 10 pairs of host and dopant, HSE06's median error was 32%, and the meta-GGAs' 19 to 34%. In HSE06, Mo in In₂O₃ got no mass, and counts as a miss. P in Ge was within 1%, Sn in In₂O₃ about 10% too light, C in GaAs 45% too heavy, and Nb in SrTiO₃ 65% too light. Two labs' masses for Al in ZnO themselves differ by a factor of 1.8. Between two shapes of cell, for 120 donors and acceptors in r²SCAN, the dopant's effect on the Fermi level differed by a median of 0.006 eV (2% of its depth), and for one in ten by over 0.04 eV (9%). Its effect on the mass differed by under 4% of the mass for nine in ten."], "members": [{"member": "4% of the In sites (4.9×10²⁰ cm⁻³)", "note": "Another site or form lies close, and the other methods might prefer it.", "r²SCAN": 0.359, "TASK": 0.372, "LAK": 0.363}, {"member": "6.25% of the In sites (7.7×10²⁰ cm⁻³)", "note": "Another site or form lies close, and the other methods might prefer it.", "r²SCAN": 0.397, "TASK": 0.406, "LAK": 0.4}, {"member": "11.1% of the In sites (1.4×10²¹ cm⁻³)", "note": "Another site or form lies close, and the other methods might prefer it.", "HSE06": 0.455, "r²SCAN": 0.479, "TASK": 0.487, "LAK": 0.478}, {"member": "25% of the In sites (3.1×10²¹ cm⁻³)", "HSE06": 0.649, "r²SCAN": 0.703, "TASK": 0.699, "LAK": 0.691}], "agreement": {"margin": 0.05, "all methods": {"on_each_member's_sign": {"agree": 4, "disagree": 0}, "on_each_pair's_order": {"agree": 5, "disagree": 0, "too_close_to_tell": 1}}, "TASK against r²SCAN": {"on_each_member's_sign": {"agree": 4, "disagree": 0}, "on_each_pair's_order": {"agree": 5, "disagree": 0, "too_close_to_tell": 1}, "mean_difference": 0.0065, "mean_absolute_difference_as_percent_of_the_mean_size": 1.8, "mean_absolute_difference_in_changes_between_members_as_percent_of_their_mean_size": 4.7}, "LAK against r²SCAN": {"on_each_member's_sign": {"agree": 4, "disagree": 0}, "on_each_pair's_order": {"agree": 5, "disagree": 0, "too_close_to_tell": 1}, "mean_difference": -0.0015, "mean_absolute_difference_as_percent_of_the_mean_size": 1.0, "mean_absolute_difference_in_changes_between_members_as_percent_of_their_mean_size": 4.7}, "HSE06 against r²SCAN": {"on_each_member's_sign": {"agree": 2, "disagree": 0}, "on_each_pair's_order": {"agree": 1, "disagree": 0}, "mean_difference": -0.039, "mean_absolute_difference_as_percent_of_the_mean_size": 6.6, "mean_absolute_difference_in_changes_between_members_as_percent_of_their_mean_size": 13.4}}}, {"quantity": "the electrons' optical mass over that of the undoped host's rigid bands with as many, less one, in %", "methods_and_checks": ["Plane-wave PAW calculations in VASP 6.6.1 (our patched build) of ordered supercells with the undoped lattice, on r²SCAN's structures (with rVV10 in a layered host), with no spin–orbit coupling. Our own script unfolds their bands onto the host's. Between two shapes of cell, for 120 donors and acceptors in r²SCAN, the dopant's effect on the Fermi level differed by a median of 0.006 eV (2% of its depth), and for one in ten by over 0.04 eV (9%). Its effect on the mass differed by under 4% of the mass for nine in ten."], "members": [{"member": "4% of the In sites (4.9×10²⁰ cm⁻³)", "note": "Another site or form lies close, and the other methods might prefer it.", "r²SCAN": 1.0, "TASK": 1.0, "LAK": 1.0}, {"member": "6.25% of the In sites (7.7×10²⁰ cm⁻³)", "note": "Another site or form lies close, and the other methods might prefer it.", "r²SCAN": 2.0, "TASK": 1.0, "LAK": 2.0}, {"member": "11.1% of the In sites (1.4×10²¹ cm⁻³)", "note": "Another site or form lies close, and the other methods might prefer it.", "HSE06": 0.0, "r²SCAN": 3.0, "TASK": 3.0, "LAK": 3.0}, {"member": "25% of the In sites (3.1×10²¹ cm⁻³)", "HSE06": 2.0, "r²SCAN": 7.0, "TASK": 7.0, "LAK": 8.0}], "agreement": {"margin": 8.0, "all methods": {"on_each_member's_sign": {"agree": 0, "disagree": 0, "too_close_to_tell": 4}, "on_each_pair's_order": {"agree": 0, "disagree": 0, "too_close_to_tell": 6}}, "TASK against r²SCAN": {"on_each_member's_sign": {"agree": 0, "disagree": 0, "too_close_to_tell": 4}, "on_each_pair's_order": {"agree": 0, "disagree": 0, "too_close_to_tell": 6}, "mean_difference": -0.25, "mean_absolute_difference_as_percent_of_the_mean_size": null, "mean_absolute_difference_in_changes_between_members_as_percent_of_their_mean_size": null}, "LAK against r²SCAN": {"on_each_member's_sign": {"agree": 0, "disagree": 0, "too_close_to_tell": 4}, "on_each_pair's_order": {"agree": 0, "disagree": 0, "too_close_to_tell": 6}, "mean_difference": 0.25, "mean_absolute_difference_as_percent_of_the_mean_size": null, "mean_absolute_difference_in_changes_between_members_as_percent_of_their_mean_size": null}, "HSE06 against r²SCAN": {"on_each_member's_sign": {"agree": 0, "disagree": 0, "too_close_to_tell": 2}, "on_each_pair's_order": {"agree": 0, "disagree": 0, "too_close_to_tell": 1}, "mean_difference": -4.0, "mean_absolute_difference_as_percent_of_the_mean_size": null, "mean_absolute_difference_in_changes_between_members_as_percent_of_their_mean_size": null}}}, {"quantity": "the rise of the vertical absorption edge with electrons, at the undoped lattice, in eV", "methods_and_checks": ["Plane-wave PAW calculations in VASP 6.6.1 (our patched build) of ordered supercells with the undoped lattice, on r²SCAN's structures (with rVV10 in a layered host), with no spin–orbit coupling. Our own script unfolds their bands onto the host's. None of these functionals has the carriers' dynamical screening, which narrows a real doped crystal's gap, and only the hybrid has part of their exchange. The rise of the absorption edge, or of the Fermi level over the valence edge, missed our check: for 10 donors in oxides and GaN, HSE06's was always above the measured one, by a median of 0.24 eV, or 82%, and the meta-GGAs' by 0.23 to 0.29 eV. It had the right order in 39 of the 41 pairs of one lab's samples that differ by over 0.05 eV."], "members": [{"member": "4% of the In sites (4.9×10²⁰ cm⁻³)", "note": "Another site or form lies close, and the other methods might prefer it.", "r²SCAN": 0.793, "TASK": 0.709, "LAK": 0.77}, {"member": "6.25% of the In sites (7.7×10²⁰ cm⁻³)", "note": "Another site or form lies close, and the other methods might prefer it.", "r²SCAN": 1.0, "TASK": 0.9, "LAK": 0.976}, {"member": "11.1% of the In sites (1.4×10²¹ cm⁻³)", "note": "Another site or form lies close, and the other methods might prefer it.", "HSE06": 1.242, "r²SCAN": 1.332, "TASK": 1.219, "LAK": 1.311}, {"member": "25% of the In sites (3.1×10²¹ cm⁻³)", "HSE06": 1.797, "r²SCAN": 1.912, "TASK": 1.775, "LAK": 1.898}], "agreement": {"margin": 0.03, "all methods": {"on_each_member's_sign": {"agree": 4, "disagree": 0}, "on_each_pair's_order": {"agree": 6, "disagree": 0}}, "TASK against r²SCAN": {"on_each_member's_sign": {"agree": 4, "disagree": 0}, "on_each_pair's_order": {"agree": 6, "disagree": 0}, "mean_difference": -0.109, "mean_absolute_difference_as_percent_of_the_mean_size": 8.6, "mean_absolute_difference_in_changes_between_members_as_percent_of_their_mean_size": 4.7}, "LAK against r²SCAN": {"on_each_member's_sign": {"agree": 4, "disagree": 0}, "on_each_pair's_order": {"agree": 6, "disagree": 0}, "mean_difference": -0.0205, "mean_absolute_difference_as_percent_of_the_mean_size": 1.6, "mean_absolute_difference_in_changes_between_members_as_percent_of_their_mean_size": 0.9}, "HSE06 against r²SCAN": {"on_each_member's_sign": {"agree": 2, "disagree": 0}, "on_each_pair's_order": {"agree": 1, "disagree": 0}, "mean_difference": -0.103, "mean_absolute_difference_as_percent_of_the_mean_size": 6.3, "mean_absolute_difference_in_changes_between_members_as_percent_of_their_mean_size": 4.3}}}, {"quantity": "the lattice's mean linear strain over the dopants' density, in Å³", "methods_and_checks": ["r²SCAN in VASP 6.6.1 (our patched build): the stress of an ordered supercell, relaxed at the undoped lattice, over the host's stiffness. Against measured lattices, for 17 dopants in Si, Ge, diamond, GaAs, GaSb and two oxides, the median error in the strain over the dopants' density was 0.25 Å³, or 9%, with every sign right, which passed our check. In those oxides, Nb's in SrTiO₃ was 1% too large, and Sn's in In₂O₃ 37% too small. It has no layered host."], "members": [{"member": "4% of the In sites (4.9×10²⁰ cm⁻³)", "note": "Another site or form lies close, and the other methods might prefer it.", "r²SCAN": 1.25}, {"member": "6.25% of the In sites (7.7×10²⁰ cm⁻³)", "note": "Another site or form lies close, and the other methods might prefer it.", "r²SCAN": 1.21}, {"member": "11.1% of the In sites (1.4×10²¹ cm⁻³)", "note": "Another site or form lies close, and the other methods might prefer it.", "r²SCAN": 1.23}, {"member": "25% of the In sites (3.1×10²¹ cm⁻³)", "r²SCAN": 1.22}]}]}